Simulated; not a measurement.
{"formula": "FrBa2Cr2F11", "space_group": "I4/mmm", "property": "relaxed structure and formation energy", "method": {"name": "r²SCAN+U (U = 1 eV on Cr)", "program": "dft", "known_error": "On oxides and halides with a U in our tests, it missed measured formation enthalpies by 0.03 eV per atom and volumes by 1% on average."}, "notes": ["DFT took every step of the relaxation. No distortion of lower symmetry was looked for, except any that an order of spins or orbitals brings, so the crystal may be unstable against one.", "The values with spin–orbit coupling rest on a further run, with no atom moved and the spins started along c. All the others leave it out.", "The hull is built from a list of measured and predicted phases of these elements, in the same method. Most of those were relaxed by a learned potential and then loosely by DFT, which in a few left the potential's cell as it was.", "The energies of the metals with a U, and of O₂, F₂ and Cl₂, each have a shift that is fitted to measured formation enthalpies.", "In our tests on fluorides of Cr and Co, the method favoured the metal's higher valence by about 0.2 eV per metal atom, which bears on the energy above the hull.", "A label such as F1 counts that element's sites, in the structure's order.", "The formation energy is relative to bcc Fr (a calculated form, as the solid has never been made), bcc Ba, Cr's fitted energy and F₂'s fitted energy.", "Our list of phases has no other structure of this formula, so none was compared.", "Nearly all the compounds of Fr from which the hull is built are copies of like elements' compounds, so a missing competing phase is likelier than usual.", "Francium has no stable isotope, so this crystal is radioactive.", "In our tests on five chlorides and bromides, the gap in r²SCAN with a U was up to 1.5 eV too narrow. We have tested no fluoride, whose gap may be several eV too narrow.", "r²SCAN+U can choose the wrong magnetic order, or give one to a crystal that really has none."], "structure": {"cell": {"a": 6.064, "c": 15.19}, "sites": [["Fr", "2a", 0, 0, 0], ["Ba", "4d", 0, 0.5, 0.25], ["Cr", "4e", 0, 0, 0.3728], ["F", "2b", 0, 0, 0.5], ["F", "4e", 0, 0, 0.2478], ["F", "16m", 0.2221, 0.2221, 0.3643]], "relaxed_in": "r²SCAN+U (U = 1 eV on Cr)", "before_relaxation": {"source": "a guess, made by putting other elements into another crystal's structure, with its cell estimated from like compounds, by learned potentials and a fit to DFT's volumes", "space_group": "I4/mmm", "cell": {"a": 6.034, "c": 15.278}, "sites": [["Fr", "2a", 0, 0, 0], ["Ba", "4d", 0, 0.5, 0.25], ["Cr", "4e", 0, 0, 0.3736], ["F", "2b", 0, 0, 0.5], ["F", "4e", 0, 0, 0.2483], ["F", "16m", 0.2246, 0.2246, 0.3654]]}}, "values": {"formation_energy_eV_per_atom": -3.547, "energy_above_hull_meV_per_atom": 0, "band_gap_eV": 4.11, "gap_is_direct": false, "least_direct_gap_eV": 4.14, "density_g_per_cm3": 4.82, "volume_Å3_per_atom": 17.45, "magnetic_order": "antiferromagnetic", "kind_of_order_is_decided_in_this_method": true, "net_moment_μB_per_formula_unit": 0.0, "formation_energy_with_spin_orbit_eV_per_atom": -3.547, "band_gap_with_spin_orbit_eV": 4.11, "dimensions_of_bonding": 3, "is_polar": false, "nearest_neighbours_Å": {"Cr–F": 1.9, "Ba–F": 2.77, "Fr–F": 3.15}, "neighbours": {"Fr": "8 F at 3.15 Å [FrF₈ cube; 2 more F at 3.76 Å]", "Ba": "12 F (8 at 2.77 and 4 at 3.03 Å) [distorted BaF₁₂ cuboctahedron]", "Cr": "6 F (1 at 1.90, 4 at 1.91 and 1 at 1.93 Å) [CrF₆ octahedron, angles 86 to 94°]", "F1": "2 Cr at 1.93 Å (180° apart)", "F2": "1 Cr at 1.90 Å and 4 Ba at 3.03 Å", "F3": "1 Cr at 1.91 Å, 2 Ba at 2.77 Å and 1 Fr at 3.15 Å"}, "shortest_distances_of_other_pairs_Å": {"Ba–Cr": 3.56, "Cr–Cr": 3.86}, "lowest_mixture_of_other_formulas": [{"formula": "BaCrF5", "space_group": "P2_12_12_1", "share_of_atoms": 0.656, "formation_energy_eV_per_atom": -3.615, "structure_is_from": "the Materials Project"}, {"formula": "Fr2CrF5", "space_group": "P4/mmm", "share_of_atoms": 0.25, "formation_energy_eV_per_atom": -3.071, "structure_is_by_analogy": true}, {"formula": "BaF2", "space_group": "Fm-3m", "share_of_atoms": 0.094, "formation_energy_eV_per_atom": -4.197, "structure_is_from": "the Materials Project"}], "energy_above_that_mixture_meV_per_atom": -13}, "notes_on_the_results": {"notes": ["Through its 12 F, Ba shares faces with 4 Ba and 4 Cr, and corners with 4 Ba. Through its 6 F, Cr shares faces with 4 Ba, and a corner with 1 Cr (Cr–F–Cr 180°). That count leaves out Fr.", "The relaxed crystal is itself among the listed phases, one built by analogy with a form of CsBa₂Cr₂F₁₁.", "Occupations of the d shells' natural orbitals, out of 1 for each spin, with U = 1 eV on Cr: Cr, majority 0.98, 0.97 × 2, 0.25, 0.24 and minority 0.20, 0.19, 0.09 × 3.", "The band gap is indirect, from the zone-boundary point k = (0.5, 0.5, 0) to the zone-boundary point k = (0, 0, 1). The least direct gap lies at the zone-boundary point k = (0, 0, 1). Here k is in the reciprocal axes of the conventional cell."]}, "run_times": {"relaxation_and_ground_state": ["r²SCAN+U single point, 11 runs: from 36 s (16 atoms, 32 k-points, spin-polarised, light settings) to 2.2 min (16 atoms, 147 k-points, spin-polarised) on 4 vCPUs (Intel Xeon), summing to 12 min.", "r²SCAN+U single point, 2 runs (32 atoms, 32 k-points, spin-polarised, light settings): 26 to 41 s each on 16 vCPUs (Intel Xeon).", "r²SCAN+U relaxation (16 atoms, 32 k-points, spin-polarised, 6 steps): 58 s on 16 vCPUs (Intel Xeon).", "r²SCAN+U single point with band energies, 2 runs (16 atoms, 147 k-points, spin-polarised): 44 s (bands at 41 k-points) and 65 s (bands at 15 k-points) on 16 vCPUs (Intel Xeon).", "r²SCAN+U single point with band energies (16 atoms, 32 k-points, bands at 10 k-points, spin-polarised): 94 s on 4 vCPUs (Intel Xeon).", "r²SCAN+U+SOC single point with band energies (16 atoms, 32 k-points, bands at 10 k-points): 64 s on 16 vCPUs (Intel Xeon).", "Together these used 2.2 vCPU-hours."]}}